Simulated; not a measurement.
{"formula": "C8H4B2S6", "space_group": "P2_1/c", "property": "band gap", "method": {"name": "HSE06, without phonons or spin–orbit coupling, but for the values that name the coupling", "program": "dft", "known_error": ""}, "notes": ["Coordinates of k are in the reciprocal axes of the conventional cell."], "values": {"band_gap_eV": 3.04, "gap_type": "indirect, but nearly direct", "valence_top_at": "Γ", "conduction_bottom_at": "zone-boundary point k = (0.5, 0, 0)", "least_direct_gap_eV": 3.05, "least_direct_gap_at": "zone-boundary point k = (0.5, 0, 0)", "band_gap_with_spin_orbit_eV": 3.04}, "structure": {"cell": {"a": 13.534, "b": 7.454, "c": 5.833, "beta": 89.55}, "sites": [["C", "4e", 0.148, 0.0644, 0.469], ["C", "4e", 0.1948, 0.5831, 0.5994], ["C", "4e", 0.2478, 0.0386, 0.4462], ["C", "4e", 0.2748, 0.5454, 0.7342], ["H", "4e", 0.1077, 0.1255, 0.609], ["H", "4e", 0.1928, 0.6459, 0.4325], ["B", "4e", 0.441, 0.001, 0.4596], ["S", "4e", 0.0878, 0.516, 0.733], ["S", "4e", 0.3425, 0.089, 0.6357], ["S", "4e", 0.4004, 0.5837, 0.6874]], "relaxed_in": "r²SCAN+rVV10", "starting_structure": "a measured one from the Crystallography Open Database"}, "ground_state": {"method": "r²SCAN+rVV10", "program": "dft", "energy_above_hull_meV_per_atom": 234, "band_gap_eV": 2.43, "magnetic_order": "none"}, "notes_on_the_results": {"notes": ["At their nearest, the two edges' k-points lie 0.23 Å⁻¹ apart.", "Spin–orbit coupling doesn't change the gap in r²SCAN on this structure, and so is taken not to change HSE06's."]}, "run_times": {"this_property": ["HSE06 single point with band energies (40 atoms, 18 k-points, bands at 6 k-points): 32 s on 32 vCPUs (Intel Xeon).", "r²SCAN single point (40 atoms, 18 k-points): 21 s on 4 vCPUs (Intel Xeon).", "r²SCAN single point (40 atoms, 72 k-points): 20 s on 16 vCPUs (Intel Xeon).", "r²SCAN single point with band energies, 2 runs (40 atoms, 18 k-points): 13 s (bands at 21 k-points) and 34 s (bands at 56 k-points) on 16 vCPUs (Intel Xeon).", "r²SCAN+SOC single point with band energies (40 atoms, 18 k-points, with a search for the band edges over many further k-points): 27 s on 16 vCPUs (Intel Xeon).", "Together these used 44 vCPU-minutes.", "Of these, the runs added for a study of the band edges with spin–orbit coupling (methods run: r²SCAN, r²SCAN+SOC) used 26 vCPU-minutes.", "A calculation may also rest on runs that weren't added for it."]}}